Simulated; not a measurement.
{"formula": "Ba2AgAl", "space_group": "R3m", "property": "magnetic moments under pressure", "method": {"name": "r²SCAN+rVV10, from cells of slightly less and more volume with the shape and atoms relaxed, at 0 K", "program": "dft", "known_error": "In our tests of r²SCAN on three strongly magnetic metals, the net moment's fall with pressure was within 12% of the measured one in two of them, but three times too small in YFe₂, and in 29 crystals whose d ln m/d ln V was 1 or more, another meta-GGA found no magnetic order in half, and typically differed by a factor of two in the rest."}, "notes": ["Its molecules, chains or layers are only weakly bound to one another, so the modulus, and any slope per GPa, is rough.", "The remaining notes are on the crystal's structure and ground state.", "r²SCAN+rVV10 can give a metal moments that are too large, or that the real one lacks, and can choose the wrong order."], "caution": "The crystal's structure or ground state is in some doubt; see the notes after the results.", "structure": {"cell": {"a": 4.755, "c": 24.969}, "sites": [["Ba", "3a", 0, 0, 0], ["Ba", "3a", 0, 0, 0.1714], ["Ag", "3a", 0, 0, 0.4188], ["Al", "3a", 0, 0, 0.7524]], "relaxed_in": "r²SCAN+rVV10", "starting_structure": "a calculated one from the Alexandria database"}, "values": {"log_moment_slope_with_log_volume": -3.09, "hydrostatic_bulk_modulus_GPa": 11.6}, "ground_state": {"method": "r²SCAN+rVV10", "program": "dft", "energy_above_hull_meV_per_atom": 66, "magnetic_order": "ferromagnetic", "kind_of_order_is_decided_in_this_method": false}, "notes_on_the_results": {"notes": ["With 2% less and more volume (steps of 0.02 in ln V), and the shape and atoms relaxed, in the same magnetic order, the pressure changes by +0.25 and −0.21 GPa, which is a bulk modulus of 11.6 GPa. Each 1% of volume changes a by 0.11% and c by 0.78%.", "The integral of the spin density's size, which is 0.21 μB per atom, changes by +4.68% when squeezed and by −7.67% when stretched, so d ln m/d ln V is −3.09. The net moment changes by +0.009 and −0.010 μB per formula unit.", "The remaining notes are on the crystal's structure and ground state.", "The magnetic order is undecided, since no order with opposed spins was tried."]}, "run_times": {"this_property": ["r²SCAN+rVV10 relaxation in a fixed cell, 5 runs (4 atoms, 1,372 k-points, spin-polarised): from 51 s (1 step) to 2.3 min (4 steps) on 16 vCPUs (Intel Xeon), summing to 8.2 min."]}}